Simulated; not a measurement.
{"formula": "Ba3Sr3In2Ga", "space_group": "P-62m", "property": "relaxed structure and formation energy", "method": {"name": "r²SCAN", "program": "dft", "known_error": "On alloys and other crystals with few anions or none in our tests, it missed measured formation enthalpies by 0.05 eV per atom and volumes by 1.5% on average. Its competing phases and elements may have used any of our builds. Put on one zero, their energies agreed within 0.13 meV per atom in nine of ten, but about one magnetic run in fifty ended in another state."}, "notes": ["A learned potential took the relaxation's first steps, and DFT finished it. No distortion of lower symmetry was looked for, except any that an order of spins or orbitals brings, so the crystal may be unstable against one.", "The hull is built from a list of measured and predicted phases of these elements, in the same method. Most of those were relaxed by a learned potential and then loosely by DFT, which in a few left the potential's cell as it was.", "The states at the Fermi level are averaged over about 0.1 eV.", "Our list of phases has no other structure of this formula, so none was compared."], "caution": "Some of these results are doubtful; see the notes after them.", "structure": {"cell": {"a": 9.449, "c": 4.89}, "sites": [["Ba", "3f", 0.2484, 0, 0], ["Sr", "3g", 0.5887, 0, 0.5], ["In", "2c", "1/3", "2/3", 0], ["Ga", "1b", 0, 0, 0.5]], "relaxed_in": "r²SCAN", "before_relaxation": {"source": "a calculated one from the Alexandria database", "space_group": "P-62m", "cell": {"a": 9.84, "c": 4.547}, "sites": [["Ba", "3f", 0.2531, 0, 0], ["Sr", "3g", 0.5927, 0, 0.5], ["In", "2c", "1/3", "2/3", 0], ["Ga", "1b", 0, 0, 0.5]]}}, "values": {"formation_energy_eV_per_atom": -0.338, "energy_above_hull_meV_per_atom": 82, "cohesive_energy_eV_per_atom": 2.46, "band_gap_eV": 0.0, "states_at_fermi_level_per_eV_per_atom": 0.48, "unenhanced_sommerfeld_coefficient_mJ_per_K2_per_mol_of_atoms": 1.14, "density_g_per_cm3": 4.28, "volume_Å3_per_atom": 42.01, "magnetic_order": "ferromagnetic", "kind_of_order_is_decided_in_this_method": true, "net_moment_μB_per_formula_unit": 1.97, "dimensions_of_bonding": 3, "is_polar": false, "nearest_neighbours_Å": {"Ba–Ga": 3.39, "Ba–In": 3.62, "Sr–In": 3.76}, "neighbours": {"Ba": "2 Ga at 3.39 Å, 2 In at 3.62 Å, 6 Sr (2 at 4.04 and 4 at 4.18 Å) and 2 Ba at 4.07 Å", "Sr": "4 In at 3.76 Å, 1 Ga at 3.89 Å and 6 Ba (2 at 4.04 and 4 at 4.18 Å)", "In": "3 Ba at 3.62 Å and 6 Sr at 3.76 Å", "Ga": "6 Ba at 3.39 Å and 3 Sr at 3.89 Å"}, "lowest_mixture_of_other_formulas": [{"formula": "Ba28In11", "space_group": "Imm2", "share_of_atoms": 0.441, "formation_energy_eV_per_atom": -0.395, "structure_is_by_analogy": true}, {"formula": "Sr28In11", "space_group": "Imm2", "share_of_atoms": 0.287, "formation_energy_eV_per_atom": -0.388, "structure_is_from": "the Materials Project"}, {"formula": "Sr8Ga7", "space_group": "P2_13", "share_of_atoms": 0.238, "formation_energy_eV_per_atom": -0.481, "structure_is_from": "the Materials Project"}, {"formula": "BaIn", "space_group": "Cmcm", "share_of_atoms": 0.034, "formation_energy_eV_per_atom": -0.579, "structure_is_from": "the Materials Project"}], "energy_above_that_mixture_meV_per_atom": 82}, "notes_on_the_results": {"notes": ["The formation energy is relative to bcc Ba, fcc Sr (ferromagnetic in r²SCAN, unlike the real metal; the moments lower that metal by about 8 meV per Sr atom), tetragonal In and α-Ga.", "DFT often gives a metal weak moments that the real one lacks, so this one's may not be real."]}, "run_times": {"relaxation_and_ground_state": ["The learned potential PET-MAD, first guess at the structure, which DFT may not use (9 atoms): 16 s on 4 vCPUs (Intel Xeon).", "r²SCAN single point, 8 runs (9 atoms): from 17 s (128 k-points, light settings) to 62 s (128 k-points, spin-polarised, light settings) on 4 vCPUs (Intel Xeon), summing to 6.0 min.", "r²SCAN single point, 8 runs (18 atoms, spin-polarised, light settings): from 8 s (4×4×4 k-mesh) to 52 s (64 k-points) on 16 vCPUs, summing to 2.9 min.", "r²SCAN relaxation, 7 runs (spin-polarised): from 15 s (18 atoms, 4×4×4 k-mesh, 2 steps) to 86 s (18 atoms, 162 k-points, 7 steps) on 16 vCPUs, summing to 5.5 min.", "r²SCAN single point with band energies (9 atoms, 324 k-points, bands at 84 k-points, spin-polarised): 24 s on 16 vCPUs (AMD EPYC).", "Together these used 2.8 vCPU-hours."]}}